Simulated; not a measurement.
{"property": "core-level binding energies and their shifts (XPS)", "surface": "α-cristobalite SiO₂(101) with 4.9 single silanols per nm²", "species": "What this step leaves on the surface.", "step": "Oxidant's insertion, on α-cristobalite SiO₂(101) with 4.9 single silanols per nm²: first SiMe₃(NMe₂) binds at O–H and loses NMe₂ as HNMe₂; and in this step O₃ enters a C–H bond of the grafted group's Me", "equation": "O–SiMe₃* + O₃ → O–SiMe₂(CH₂–OOOH)*", "notation": "A star marks what is bound to the surface. The atoms before a grafted atom count the surface's hydrogens that its ligands have taken, and it may be bonded to more. Me is methyl and NMe₂ is dimethylamido.", "molecules": ["SiMe₃(NMe₂), (dimethylamino)trimethylsilane (DMATMS)", "O₃, ozone"], "structure_from": "r²SCAN+rVV10 in our DFT code relaxed it, after a search with a learned potential. In that functional the step's energy is -2.16 eV, where a negative one is downhill. That doesn't show that the step occurs, and the product may have lower forms.", "series": ["Core levels after a step on α-cristobalite SiO₂(101) with 4.9 single silanols per nm²: first a precursor of Si binds at O–H and loses NMe₂ as HNMe₂; and in this step O₃ enters a C–H bond of the grafted group's Me, changing the rest of the precursor"], "slab": "The slab was cut from the bulk crystal, with two sheets of tetrahedra. Its lowest layers are held at the bulk's places, and their cut bonds are capped with H. Its top was annealed with the learned potential PET-MAD-S 1.6, and r²SCAN+rVV10 then chose among several forms. Here its cell has 67 O, 33 Si, 24 H and 3 C in all, on 1.63 nm², which makes 0.61 of the added species per nm².", "definition": "A binding energy is the energy that takes one electron out of that atom's core shell, with the other electrons relaxed and the nuclei held, as in the main line of an X-ray photoelectron spectrum (XPS). It counts from the clean face's vacuum level, with the substrate's own lines held where they are on the clean face, as spectra are aligned in practice. A measured spectrum counts from the sample's Fermi level, and so lies several eV lower, so it's the distances between the lines here, the substrate's included, that compare with one. A shift is this line less the other, so that a positive one is a higher binding energy. Its initial-state part is the change in the depth of the shell's Kohn–Sham level without a hole, and its final-state part is the rest, which is negative where the hole is better screened. Satellites, multiplets and vibrations are left out.", "method": "Plane-wave PAW DFT in VASP 6.6.1, in r²SCAN, HSE06 and PBEsol, all on that one structure, with a cutoff of 450 eV, real-space projectors, Gaussian smearing of 0.05 eV, the Γ point, and the Coulomb kernel cut off across the vacuum. The PAW files are O, Si_GW, H and C. Each energy is the difference of two self-consistent total energies, with and without the hole (ΔSCF). The hole is spherical and has no spin, and the rest of the core is frozen. The runs have no spin. The electron leaves the slab. Our own classical correction turns the thin slab, with a hole in every cell, into a thick solid with one hole. It treats the hole as a charge in a layered dielectric (after Komsa and Pasquarello, Phys. Rev. Lett. 110, 095505, 2013), whose permittivity is the slab's own answer to a field in r²SCAN. With a hole the bands' fillings are held, with few or no empty bands, so VASP's warnings of too few bands and of their order are expected. The energy is minimised until a step gains under 3 meV, or for at most 16 steps (twice, if those still gain over 30), in PBEsol from the ground state's orbitals, and then in each other functional from the last one's. That aims at the state which grows out of the ground state, though where the hole pulls an empty level down, electrons can drift into it. Charges are Bader's, from critic2, and count the hole's own. They're only a rough guide to a shift, since a hole makes its atom's basin swell, and the border between two atoms of one element moves easily. So a species' gain of Bader electrons overstates what the hole draws from the slab, most of all where its atom is bonded to the surface. A bond here is a distance within about 0.4 Å of the sum of two covalent radii. For H that is 0.3 Å, so a line's fragment may be named without an H that bridges to the surface.", "scale": "The calculation gives only differences, so each functional is made to match one measured line of each element, which no shift depends on: Si 2p3/2 at 107.1 eV in SiH4 gas (our estimate from the 107.3 eV that Ozaki et al., 2016 give for Si 2p, which we take for the doublet's centre); O 1s at 539.9 eV in H2O gas (as given by Ozaki et al., 2016); C 1s at 290.84 eV in CH4 gas (as given by Wang and Chong, 2025).", "known_errors": "Our lab check was on OH, water and small molecules on oxides, half of them on TiO₂. r²SCAN missed 14 measured shifts between two lines of one element in one sample by 0.30 eV on average, or 11% of their mean size (HSE06 by 0.31 eV and PBEsol by 0.29 eV), and by 1.1 at most, and had the right sign in 14 of the 14 of 0.2 eV or more. It missed 4 distances between lines of unlike elements by 0.34 eV on average, or 0.16% (HSE06 by 0.26 eV and PBEsol by 0.53 eV), and by 0.5 at most. That met our own marks. It had no case like this one, with such a species on this sort of substrate, so these values' errors may be larger. On the molecules by which we chose the PAW files, r²SCAN's shifts differed on average from those of all-electron PySCF, whose whole core relaxes, by 0.18 eV for Si (7%; 6 molecules; 0.11 eV in the final-state part alone), 0.03 eV for O (2%; 8 molecules; 0.05 eV in the final-state part alone) and 0.05 eV for C (1%; 10 molecules; 0.03 eV in the final-state part alone). In tests on a few insulators and semiconductors, a line moved by 0.03 eV on average and 0.16 at most with the holes twice as far apart, at the same coverage (21 holes, in PBEsol); by 0.03 eV on average and 0.10 at most with a thicker slab (9 holes, in PBEsol); by 0.01 eV on average and 0.08 at most with a finer k-mesh (15 holes, in PBEsol); by 0.03 eV on average and 0.13 at most with a cutoff of 600 eV and exact projectors (9 holes, in r²SCAN). Between our thin slabs of one compound, the distance of the substrate's own lines from each other varies by up to about 0.4 eV (0.7 in SrTiO₃). No shift of a surface species from a free molecule was checked against measurements, and such a one also has the error of the face's vacuum level. The lines are for this coverage, and include the field of the species in the other cells. In three PBEsol tests outside metals, a quarter of the coverage moved a line by 0.14 to 0.37 eV, or 14 to 27% of the species' change to the vacuum level. A line also depends on its structure: bonds 0.02 Å shorter moved one molecule's Hf 4f by 0.22 eV.", "substrate": {"about": "Its own lines are of a hole on one atom near the clean slab's middle, which is only 4 Å under its outermost atoms, moved by their initial-state shifts to the mean of that element's atoms there.", "binding_energy_eV": {"Si 2p3/2": {"r²SCAN": 108.64, "HSE06": 108.69, "PBEsol": 108.4}, "O 1s": {"r²SCAN": 537.97, "HSE06": 537.95, "PBEsol": 537.94}}, "electronic_permittivity_in_the_slab's_middle_in_r²SCAN": 2.2, "change_of_the_vacuum_level_from_the_clean_face's_in_r²SCAN_eV": -0.19}, "lines": [{"line": "Si 2p3/2", "atom": "Si1", "which_is": "Si in C3H9O3Si, bonded to 3 C, and to O of the surface", "atoms_like_it_with_itself": 1, "bond_lengths_ang": {"C": [1.85, 1.85, 1.89], "surface O": [1.65]}, "height_over_the_clean_face's_outermost_heavy_atom_ang": 1.2, "binding_energy_eV": {"r²SCAN": 106.71, "HSE06": 106.74, "PBEsol": 106.65}, "shifts": [{"from": "the substrate's own line", "eV": {"r²SCAN": -1.93, "HSE06": -1.95, "PBEsol": -1.75}, "initial-state_part_in_r²SCAN_eV": -1.57, "final-state_part_in_r²SCAN_eV": -0.36}, {"from": "free SiMe3(NMe2)'s Si bonded to N and 3 C", "eV": {"r²SCAN": 0.86, "HSE06": 0.86, "PBEsol": 0.79}, "initial-state_part_in_r²SCAN_eV": 1.38, "final-state_part_in_r²SCAN_eV": -0.52}], "in_r²SCAN": {"bader_charge_without_and_with_the_hole_e": [2.9, 2.19], "species'_gain_of_bader_electrons_with_the_hole": 0.2, "correction_for_the_hole's_images_already_included_eV": 2.2}}, {"line": "O 1s", "atom": "O2", "which_is": "O in C3H9O3Si, bonded to H and O", "atoms_like_it_with_itself": 1, "bond_lengths_ang": {"H": [0.98], "O": [1.42]}, "hydrogen_bonds": ["accepted from O, 1.92 Å from the H", "donated to O, 2.17 Å from the H"], "height_over_the_clean_face's_outermost_heavy_atom_ang": 1.5, "doubt": "Its energy was slow to settle, probably as electrons drifted into a level that the hole pulls down. So every functional's value may include some or all of that transfer, and a measured line may be split, or lie higher. ", "binding_energy_eV": {"r²SCAN": 539.75, "HSE06": 539.89, "PBEsol": 539.68}, "shifts": [{"from": "the substrate's own line", "eV": {"r²SCAN": 1.78, "HSE06": 1.94, "PBEsol": 1.74}, "initial-state_part_in_r²SCAN_eV": 1.93, "final-state_part_in_r²SCAN_eV": -0.15}, {"from": "free O3's O bonded to O", "eV": {"r²SCAN": -2.0, "HSE06": -1.87, "PBEsol": -2.09}, "initial-state_part_in_r²SCAN_eV": -0.66, "final-state_part_in_r²SCAN_eV": -1.34}], "in_r²SCAN": {"bader_charge_without_and_with_the_hole_e": [-0.63, -0.41], "species'_gain_of_bader_electrons_with_the_hole": 0.09, "correction_for_the_hole's_images_already_included_eV": 2.23}}, {"line": "C 1s", "atom": "C3", "which_is": "C in C3H9O3Si, bonded to 3 H and Si", "atoms_like_it_with_itself": 2, "bond_lengths_ang": {"H": [1.09, 1.09, 1.09], "Si": [1.85]}, "height_over_the_clean_face's_outermost_heavy_atom_ang": 1.6, "binding_energy_eV": {"r²SCAN": 289.7, "HSE06": 289.72, "PBEsol": 289.71}, "shifts": [{"from": "free SiMe3(NMe2)'s C bonded to 3 H and Si", "eV": {"r²SCAN": 0.02, "HSE06": 0.03, "PBEsol": -0.03}, "initial-state_part_in_r²SCAN_eV": 0.63, "final-state_part_in_r²SCAN_eV": -0.61}], "in_r²SCAN": {"bader_charge_without_and_with_the_hole_e": [-0.78, -1.43], "species'_gain_of_bader_electrons_with_the_hole": 0.07, "range_of_the_like_atoms'_initial-state_shifts_from_this_one_eV": [0.0, 0.11], "correction_for_the_hole's_images_already_included_eV": 2.22}}, {"line": "O 1s", "atom": "O4", "which_is": "O in C3H9O3Si, bonded to C and O", "atoms_like_it_with_itself": 1, "bond_lengths_ang": {"C": [1.42], "O": [1.45]}, "hydrogen_bonds": ["accepted from O, 2.03 Å from the H"], "height_over_the_clean_face's_outermost_heavy_atom_ang": 2.1, "binding_energy_eV": {"r²SCAN": 539.52, "HSE06": 539.67, "PBEsol": 539.54}, "shifts": [{"from": "the substrate's own line", "eV": {"r²SCAN": 1.55, "HSE06": 1.71, "PBEsol": 1.59}, "initial-state_part_in_r²SCAN_eV": 1.92, "final-state_part_in_r²SCAN_eV": -0.37}, {"from": "free O3's O bonded to O", "eV": {"r²SCAN": -2.23, "HSE06": -2.09, "PBEsol": -2.24}, "initial-state_part_in_r²SCAN_eV": -0.66, "final-state_part_in_r²SCAN_eV": -1.57}], "in_r²SCAN": {"bader_charge_without_and_with_the_hole_e": [-0.6, -0.34], "species'_gain_of_bader_electrons_with_the_hole": 0.08, "correction_for_the_hole's_images_already_included_eV": 2.26}}, {"line": "O 1s", "atom": "O5", "which_is": "O in C3H9O3Si, bonded to 2 O", "atoms_like_it_with_itself": 1, "bond_lengths_ang": {"O": [1.42, 1.45]}, "height_over_the_clean_face's_outermost_heavy_atom_ang": 2.6, "doubt": "Its energy was slow to settle, probably as electrons drifted into a level that the hole pulls down. So every functional's value may include some or all of that transfer, and a measured line may be split, or lie higher. ", "binding_energy_eV": {"r²SCAN": 540.5, "HSE06": 540.69, "PBEsol": 540.51}, "shifts": [{"from": "the substrate's own line", "eV": {"r²SCAN": 2.53, "HSE06": 2.74, "PBEsol": 2.56}, "initial-state_part_in_r²SCAN_eV": 3.06, "final-state_part_in_r²SCAN_eV": -0.53}, {"from": "free O3's O bonded to 2 O", "eV": {"r²SCAN": -6.8, "HSE06": -6.83, "PBEsol": -6.75}, "initial-state_part_in_r²SCAN_eV": -4.54, "final-state_part_in_r²SCAN_eV": -2.26}], "in_r²SCAN": {"bader_charge_without_and_with_the_hole_e": [-0.04, 0.03], "species'_gain_of_bader_electrons_with_the_hole": 0.09, "correction_for_the_hole's_images_already_included_eV": 2.25}}, {"line": "C 1s", "atom": "C6", "which_is": "C in C3H9O3Si, bonded to 2 H, O and Si", "atoms_like_it_with_itself": 1, "bond_lengths_ang": {"H": [1.09, 1.1], "O": [1.42], "Si": [1.89]}, "height_over_the_clean_face's_outermost_heavy_atom_ang": 2.3, "binding_energy_eV": {"r²SCAN": 291.35, "HSE06": 291.44, "PBEsol": 291.36}, "shifts": [{"from": "free SiMe3(NMe2)'s C bonded to 3 H and Si", "eV": {"r²SCAN": 1.68, "HSE06": 1.74, "PBEsol": 1.62}, "initial-state_part_in_r²SCAN_eV": 2.41, "final-state_part_in_r²SCAN_eV": -0.73}], "in_r²SCAN": {"bader_charge_without_and_with_the_hole_e": [-0.17, -0.82], "species'_gain_of_bader_electrons_with_the_hole": 0.08, "correction_for_the_hole's_images_already_included_eV": 2.27}}, {"line": "O 1s", "atom": "O7", "which_is": "surface O bonded to Si, and to Si of the species", "atoms_like_it_with_itself": 1, "bond_lengths_ang": {"Si": [1.61], "species Si": [1.65]}, "height_over_the_clean_face's_outermost_heavy_atom_ang": -0.3, "binding_energy_eV": {"r²SCAN": 537.61, "HSE06": 537.56, "PBEsol": 537.6}, "shifts": [{"from": "the substrate's own line", "eV": {"r²SCAN": -0.36, "HSE06": -0.39, "PBEsol": -0.35}, "initial-state_part_in_r²SCAN_eV": -0.21, "final-state_part_in_r²SCAN_eV": -0.15}], "in_r²SCAN": {"bader_charge_without_and_with_the_hole_e": [-1.64, -0.92], "correction_for_the_hole's_images_already_included_eV": 2.08}}], "agreement_of_the_functionals": {"shifts_whose_sign_they_agree_on": 10, "shifts_whose_sign_they_disagree_on": 0, "other_shifts_within_0.1_eV_of_zero_in_one_or_more": 1, "their_mean_span": "0.14 eV, or 7% of the shifts' mean size"}, "clean_face's_top_atoms'_binding_energies_in_r²SCAN_eV": ["O bonded to H and Si, 0.3 Å deep: 538.52", "Si bonded to 4 O, 1.4 Å deep: 108.74", "O bonded to 2 Si, 1.3 Å deep: 538.13", "Si bonded to 4 O, 1.8 Å deep: 108.64", "O bonded to 2 Si, 1.9 Å deep: 538.04", "Si bonded to 4 O, 2.3 Å deep: 108.73", "O bonded to 2 Si, 2.9 Å deep: 537.98", "Si bonded to 4 O, 2.9 Å deep: 108.63"], "structure": {"about": "In Å, with z along the outward normal. The atoms with lines are numbered, and the rest of the species and the slab's nearest atoms follow.", "cell_ang": [[12.857, 0.0, 0.0], [-2.052, 12.692, 0.0], [0.0, 0.0, 22.0]], "atoms": ["Si1 0.00 0.00 0.00", "O2 2.64 3.52 0.26", "C3 0.85 -1.61 0.34", "O4 2.09 1.36 0.90", "O5 2.68 2.61 1.36", "C6 0.68 1.40 1.08", "O7 0.37 0.53 -1.52", "H 3.38 3.18 -0.28", "H 0.27 2.33 0.68", "H 0.43 1.32 2.14", "C -1.83 -0.08 0.25", "H -2.08 -0.29 1.29", "H -2.28 -0.88 -0.36", "H -2.32 0.85 -0.03", "H 0.42 -2.41 -0.26", "H 0.76 -1.89 1.39", "H 1.92 -1.56 0.09", "Si 0.34 -0.01 -3.04", "H 1.01 3.99 -0.62", "H 3.31 0.96 -0.67", "O 4.14 1.30 -1.04", "O -3.64 -0.54 -2.57", "O 0.94 1.13 -4.02", "O 1.23 -1.35 -3.15", "O -1.16 -0.42 -3.48", "O 0.23 4.28 -1.14", "O 0.07 -3.70 -2.58", "O 2.92 2.59 -2.99", "Si 4.26 1.78 -2.58", "O -8.68 -2.52 -1.51", "O 5.53 2.77 -2.57", "H -2.14 3.82 -1.21", "O -2.46 1.79 -3.14", "O -5.21 -2.24 -1.22", "Si 1.11 -2.91 -3.54", "Si -2.62 0.24 -3.56", "O -3.04 3.85 -1.55", "H -7.82 -2.30 -1.15", "Si 1.72 2.54 -4.07", "Si -4.92 -1.51 -2.64"]}, "run_times": ["the ground state of a slab in VASP, in PBEsol and then r²SCAN and then HSE06, with its answer to a field (127 atoms): 1,219 s on 16 vCPUs (AMD EPYC).", "a core hole of a slab in VASP, in PBEsol and then r²SCAN and then HSE06, 7 runs (127 atoms): 655 to 1,438 s each on 16 vCPUs (AMD EPYC, Intel Xeon)."]}